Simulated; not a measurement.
{"formula": "Ca2MgZn5", "space_group": "Cmcm", "property": "optical response and colour of a metal", "method": {"name": "r²SCAN", "program": "dft", "known_error": "In our tests on 21 metals, its reflectance near 633 nm missed the measured one by 4 percentage points in the median, but by 19 to 28 in copper, TiN and AuAl₂, and in an earlier test by 38 in VN."}, "notes": ["The spectrum is that of independent particles, without local fields or spin–orbit coupling. The free electrons' damping isn't calculated, but taken as 0.1 eV. The transitions between bands are smeared by 0.1 eV, and their lifetimes, which would smooth peaks and dips, are left out.", "A reflectance is a flat surface's at normal incidence, and the colour is that of its mirror reflection in daylight. They and ε are means over polarisations. The film is free-standing and has that mean ε, and the sunlight is AM1.5G. The sphere is far smaller than the wavelength, and a value for a range is a mean over photon energy.", "The lowest plasmon is taken as the first energy at which ε₁ rises through zero with an ε₂ under 2, or under 5 if that zero is sharp. The strongest peak of energy loss can lie far higher. Over 8 eV ε₁ often grazes zero, so the plasmon can be many eV wide, and another zero could have counted. Its energy hasn't been tested against measurement."], "structure": {"cell": {"a": 4.39, "b": 16.286, "c": 9.298}, "sites": [["Ca", "4a", 0, 0, 0], ["Ca", "4c", 0, 0.2046, 0.25], ["Mg", "4c", 0, 0.5581, 0.25], ["Zn", "4c", 0, 0.3921, 0.25], ["Zn", "8f", 0, 0.184, 0.6119], ["Zn", "8f", 0, 0.3423, 0.5136]], "relaxed_in": "r²SCAN", "starting_structure": "a calculated one from the Alexandria database"}, "values": {"unscreened_plasma_energy_of_free_electrons_eV": 4.51, "least_unscreened_plasma_energy_over_polarisations_eV": 3.53, "polarisation_of_plasmon_and_onset": "along a", "lowest_plasmon_eV": 11.09, "interband_onset_eV": null, "reflectance_percent": {"450 nm": 59, "550 nm": 70, "633 nm": 75, "650 nm": 76}, "permittivity_at_633_nm": {"ε1": -14, "ε2": 11}, "interband_ε2": {"0.5 eV": 125, "0.75 eV": 71, "1 eV": 43, "1.25 eV": 28, "1.5 eV": 19, "2 eV": 10, "3 eV": 7.3, "5 eV": 3.8}, "plasmonic_quality_−ε1/ε2_at_633_nm": 1.2, "colour_CIELAB": {"L*": 87, "a*": 1, "b*": 9, "C*": 9}, "sunlight_absorbed_by_an_opaque_piece_percent": 25, "daylight_through_a_10_nm_film_percent": 35, "width_of_hyperbolic_range_eV": 0.0, "absorption_of_a_small_sphere_in_water_um2_per_um3": {"400 to 700 nm": 24, "700 to 1350 nm": 2.9}, "mean_interband_ε2_from_800_to_2500_nm": 51}, "ground_state": {"method": "r²SCAN", "program": "dft", "energy_above_hull_meV_per_atom": 88, "magnetic_order": "none"}, "notes_on_the_results": {"notes": ["The free electrons' plasma energy is 4.51 eV (5.2 along a, 3.5 along b and 4.7 along c). The plasmon is given for light polarised along a, where the crystal conducts best. With the transitions between bands, the lowest plasmon lies at 11.09 eV, where that polarisation's ε₁ rises through zero and ε₂, with the free electrons' part, is 0.48.", "For light polarised along a, the ε₂ of the transitions between bands is already over 1 at 0.3 eV, the lowest energy that is looked at, so no onset is given. A clear window, in which it stays under 1 just above the plasmon, is looked for only where the plasmon lies under 5 eV.", "At 633 nm, by axis, ε is −12 + 15i along a, −14 + 12i along b and −15 + 6.1i along c. Depending on the polarisation, it reflects 68% along a, 73% along b and 83% along c, a contrast of 15 points.", "The absorption of a small sphere of it in water has no strong, clear peak between 0.5 and 5 eV, but rises to 139 μm² per μm³ by 5 eV. The sphere's plasmon needs ε₁ near −3.5 and a small ε₂."]}, "run_times": {"this_property": ["r²SCAN single point with independent-particle optics (16 atoms, 240 k-points, 120-point k-mesh for the optics, 208 bands, k·p interpolation between the k-points): 1.7 min on 16 vCPUs (Intel Xeon)."]}}